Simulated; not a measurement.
{"what": "Modifying a surface, as before an etch: added HCl, on bare GaAs(110)", "coverage": "1 HCl molecule in the cell, which is 0.7 per nm², or 1/6 for each (1×1) cell of the unreconstructed face", "series": "The coverage changes, through 1, 3, 6, 9 and 12 in the cell.", "method": "Plane-wave PAW DFT in our DFT code, with a smooth cutoff centred on 570 eV, a Γ-centred 3×3 mesh, a dipole correction, and Gaussian smearing of 0.02 eV, extrapolated to zero. Slabs and gases were relaxed in r²SCAN+rVV10. RPBE, rev-vdW-DF2 and HSE06 are single points on the r²SCAN+rVV10 structures and lattice, and of those only rev-vdW-DF2 has dispersion. The cell keeps the untreated lattice, so a modified layer can be strained. Energies have no zero-point, thermal or spin–orbit terms, and none is a barrier. Each slab's energy had a search for lower electronic states, spin-polarised ones included (a lighter one in HSE06). Each gas is the lowest of a few shapes, in each functional's own lowest spin, which needn't be the measured ground state.", "starting_surface": "Ga₃₀As₃₀, over 135.3 Å². The slab was cut from the bulk crystal, with 5 atomic layers and a bare, relaxed back. The lowest 2 are held.", "search": "Basin hopping with short anneals, on the learned potentials PET-MAD-XS and PET-MAD-S (1.6), which have no spin, tried 4,577 structures, with the added atoms on the surface, in its bonds and beneath it. The lowest structures on like materials and with other added elements were also tried here, first on a learned potential. The surface's own atoms could move, but none was added or lost. A structure didn't count if a molecule had come off (but for a hydride that hydrogen bonds hold), if two like added atoms had bonded, if one lay among the held atoms, or if it stood over 6 Å above the starting top. DFT calculated 6 of them and relaxed 5, with PET-MAD-S choosing the optimiser's steps. The lowest in this cell needn't be the real surface's form, nor one that it can reach.", "known_errors": "This kind's check against measurements passed for structures, and missed for energies and levels. In r²SCAN+rVV10, 25 bond lengths of adatoms on metals, Si and Ge were off by a mean 1.3% (0.03 Å), and the commonest site was right in all 30 layers, though for I on Ni(100) the lowest structure was a rebuilt one, and not the measured overlayer. It overbound H, O, Cl and I on metals by a mean 12% of the bond to the free atom (0.41 eV in 14 cases, against a mark of 8%), and by 28% in the four with a halogen. On those 14, rev-vdW-DF2 erred by 12% and RPBE by 5%. They take the lowest calculated coverage, which can be below the measured one. In r²SCAN+rVV10, eight changes of a work function, ionisation energy or electron affinity were off by a mean 38% (0.51 eV, against a mark of 25%), and 11 of 12 measured signs were right. The largest error was 87% (2.6 eV), for O on diamond, where the search found a rebuilt layer that the real surface needn't have. No binding energy was checked on a semiconductor. Against nine measured enthalpies of reactions among main-group gases, the bare electronic energies were off by a mean 2% (0.16 eV) in r²SCAN+rVV10, 8% in RPBE, 5% in rev-vdW-DF2 and 2% in HSE06. Against four of tungsten's fluorides, which also lack spin–orbit coupling, r²SCAN+rVV10 overbound by a mean 7% (0.9 eV). Removal energies haven't been checked against measurements, and aren't etch rates. They can jump by several eV between coverages, with how well the hole heals. Of about 1,600 whose remaining atoms another calculation also reached, a fifth were over 10% lower with the rest in its lowest known form. RPBE's removal energies can be far below the others'. In one test each on Si, TiN and HfO₂, relaxing the slabs in RPBE at its own volume raised them by 1, 5 and 19% (up to 0.65 eV), which closed under a fifth of that difference. A second search, twice as hard and from another seed, ended over 0.05 eV a cell above or below the first in 3 of 78 plain overlayers, and in 33 of 76 rebuilt layers. Those 33 differed by a median 3% of the mean reaction energy (0.04 eV), and four by over 10%. On the same structures and one k-point, VASP differed from our DFT code by a mean 0.7% in both 173 reaction energies (0.01 eV) and 100 removal energies (0.03 eV).", "lowest_structure_in_r²SCAN+rVV10": "The added atoms lie on the surface, and break none of its back bonds. Still whole: 0 of the 1 HCl.", "reaction_energies_eV (negative is downhill)": [{"reaction": "HCl(g) → HCl(surface, split or whole)", "mean_from_the_starting_surface": {"r²SCAN+rVV10": -1.32, "RPBE": -0.71, "rev-vdW-DF2": -1.12, "HSE06": -1.05}, "methods_on_its_sign": "they agree"}], "taking_off_an_atom": {"about": "The energy to take one atom of the surface into the gas, alone or with ligands from within 5 Å. PET-MAD-S ranked up to 12 unlike atoms that have enough within that reach, mostly with only their own and the nearest others, and DFT relaxed what the easiest of those left behind. That had no further search, so each value is an upper bound on its reaction's energy in this cell. A lone atom was taken from a modified site. Bonds and moves are net changes, since a like atom can drop into the hole. Only these products were tried.", "from_this_surface": [{"leaves_as": "GaCl(g)", "its_unpaired_electrons_in_r²SCAN+rVV10": 0, "energy_eV": {"r²SCAN+rVV10": 2.87, "RPBE": 1.46, "rev-vdW-DF2": 2.07, "HSE06": 2.41}, "methods_on_the_sign": "they agree", "bonds_cut": {"As–Ga": 3}, "net_bonds_gained_by_the_rest": {"As–As": 1}, "its_ligands": "It had 1 of its 1 ligand already.", "atoms_tried": 6, "largest_move_of_the_rest_Å": 1.32}], "from_the_starting_surface": [{"leaves_as": "Ga(g)", "its_unpaired_electrons_in_r²SCAN+rVV10": 1, "energy_eV": {"r²SCAN+rVV10": 5.01, "RPBE": 3.89, "rev-vdW-DF2": 4.36, "HSE06": 4.7}, "methods_on_the_sign": "they agree", "bonds_cut": {"As–Ga": 3}, "net_bonds_gained_by_the_rest": {"As–As": 1}, "atoms_tried": 2, "largest_move_of_the_rest_Å": 1.27}]}, "the_modified_layer": {"about": "All in r²SCAN+rVV10, as means over each group. For the surface's own atoms, two numbers are the values before and after the modification. Bonds are judged by distance. A back bond joins two of the starting surface's atoms, other than H and terminal groups, and counts as broken once it's 25% longer or another atom has gone into it. ICOHP (more negative for a stronger covalent bond, and not a bond energy) and the bond order ICOBI come from our DFT code's own, still provisional projection, and compare only between bonds of the same elements. Bader's charges are left out where their basins are in doubt. Löwdin's depend on the projection, and show only trends.", "added_atoms": [{"atoms": "1 Cl, bonded to 1 Ga", "height_over_those_Å": 1.8, "Bader_charge_e": -0.63, "Löwdin_charge_e": -0.29, "Cl–Ga": {"length_Å": 2.186, "ICOHP_eV": -6.38, "ICOBI": 0.86}}, {"atoms": "1 H, bonded to 1 As", "height_over_those_Å": 1.17, "Bader_charge_e": -0.2, "Löwdin_charge_e": 0.05, "H–As": {"length_Å": 1.51, "ICOHP_eV": -6.02, "ICOBI": 0.95}}], "lowest_and_highest_added_atom_over_the_starting_top_Å": [0.8, 1.56], "mean_distance_to_the_nearest_like_added_atom_Å": {"H": 11.3, "Cl": 11.3}, "the_surface's_atoms": [{"atoms": "1 As, bonded to 1 H of the added atoms", "rise_Å": -0.37, "Bader_charge_e": [-0.63, -0.3], "change_of_Löwdin_charge_e": 0.18, "back_bonds_an_atom": {"before": 3.0, "kept": 3.0}, "kept_back_bonds": {"to": "Ga", "length_Å": [2.435, 2.473], "ICOHP_eV": [-5.25, -4.79], "ICOBI": [0.933, 0.785]}}, {"atoms": "1 Ga, bonded to 1 Cl of the added atoms", "rise_Å": 0.43, "Bader_charge_e": [0.68, 0.99], "change_of_Löwdin_charge_e": 0.02, "back_bonds_an_atom": {"before": 3.0, "kept": 3.0}, "kept_back_bonds": {"to": "As", "length_Å": [2.416, 2.468], "ICOHP_eV": [-5.45, -4.81], "ICOBI": [0.938, 0.778]}}], "broken_back_bonds_in_the_cell": 0}, "levels_eV": {"about": "The edges are the highest filled and lowest empty levels on the mesh, from the vacuum over the top face. The whole slab's are often states of its untreated back, so the upper half's take only levels with a third or more of their weight above about the starting slab's middle, and can jump by 1 eV or more as a level crosses that share. They are a thin slab's, which may be surface states, and aren't the bulk's ionisation energy or electron affinity.", "edges": {"r²SCAN+rVV10": {"before": {"whole_slab": [-5.17, -4.08], "upper_half": [-5.17, -4.08]}, "after": {"whole_slab": [-5.41, -4.26], "upper_half": [-5.41, -4.26]}}, "HSE06": {"before": {"whole_slab": [-5.33, -3.91], "upper_half": [-5.33, -3.91]}, "after": {"whole_slab": [-5.58, -4.1], "upper_half": [-5.58, -4.1]}}}, "rise_of_the_vacuum_level_over_the_held_atoms'_potential": {"r²SCAN+rVV10": 0.24, "RPBE": 0.25, "rev-vdW-DF2": 0.24, "HSE06": 0.25}}, "other_structures": {"others_that_r²SCAN+rVV10_relaxed_to_within_0.01_to_0.2_eV_a_cell": 0, "some_with_other_sites_or_bonds (which needn't be the next lowest)": [{"r²SCAN+rVV10_energy_above_this_one_eV_a_cell": 0.58, "added_atoms": "1 Cl bonded to 1 Ga; 1 H bonded to 1 As and 1 Ga, with at least one of those over 0.6 Å above it. Broken bonds of the surface's own: 1."}]}, "structure": {"about": "Relaxed in r²SCAN+rVV10, in Cartesian Å, and without its 36 deepest atoms.", "cell": [[11.98, 0.0, 0.0], [0.0, 11.295, 0.0], [0.0, 0.0, 28.0]], "added": ["Cl 4.00 4.46 12.02", "H 6.13 7.90 11.26"], "others": ["As 1.98 7.28 10.49", "As 10.02 7.27 10.49", "As 6.00 1.59 10.48", "As 1.98 1.58 10.47", "As 9.99 1.57 10.45", "Ga 3.79 5.68 10.23", "As 5.96 6.96 10.09", "Ga 0.03 6.06 9.83", "Ga 3.99 0.42 9.81", "Ga 8.16 5.96 9.78", "Ga 7.98 0.41 9.78", "Ga 0.01 0.38 9.78", "Ga 5.95 2.79 8.33", "Ga 2.00 8.40 8.31", "Ga 2.02 2.79 8.31", "Ga 10.01 2.78 8.30", "Ga 9.99 8.43 8.29", "As 0.01 4.22 8.25", "As 3.98 4.25 8.25", "As 3.97 9.87 8.23", "As 8.00 9.86 8.22", "As 0.01 9.84 8.22", "As 7.99 4.18 8.20", "Ga 5.98 8.51 8.18"]}, "run_times": ["r²SCAN+rVV10 relaxation of the starting surface in our DFT code, with other functionals' single points (60 atoms): 781 s on 16 vCPUs (AMD EPYC).", "r²SCAN+rVV10 relaxations of a gas in our DFT code, with other functionals' single points, 3 runs (1 to 2 atoms): 122 to 657 s each on 8 vCPUs (AMD EPYC).", "relaxations with the treatment undone, on the learned potential PET-MAD-S (1.6): 23 s on 16 vCPUs (AMD EPYC 9755).", "r²SCAN+rVV10 relaxations of the surfaces that products leave behind, in our DFT code, with other functionals' single points, 2 runs (59 to 60 atoms): 2,454 to 3,033 s each on 16 vCPUs (AMD EPYC, Intel Xeon).", "HSE06 single points in our DFT code, from r²SCAN+rVV10's states (60 atoms): 89 s on one H200.", "basin hopping on the learned potentials PET-MAD-XS and PET-MAD-S (1.6), 2 runs (62 atoms): 723 to 725 s each on 16 vCPUs (AMD EPYC).", "r²SCAN+rVV10 relaxations of a coverage's candidates in our DFT code, with other functionals' single points (62 atoms): 1,669 s on 16 vCPUs (AMD EPYC).", "relaxations with a learned potential, and not DFT, 2 runs (62 atoms): 1 s each on one shared H100.", "HSE06 single points in our DFT code, from r²SCAN+rVV10's states (60 atoms): 5,553 s on 32 vCPUs (AMD EPYC 9755).", "a look for atoms to remove, on the learned potential PET-MAD-S (1.6): 22 s on 16 vCPUs (AMD EPYC 9755)."]}